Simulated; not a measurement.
{"formula": "Sr2Au3Ga6", "space_group": "P-62m", "property": "Mössbauer parameters", "of": {"nucleus": "197Au"}, "method": {"name": "r²SCAN", "program": "dft", "known_error": "Those of linear gold(I) were 11 to 38% too small, and those of square-planar gold(III) up to 1.9 mm/s off, most of all where the measured one is near zero."}, "notes": ["Spin–orbit coupling is left out, which can move the gradients at and beside Au. In our tests it moved some heavy elements' by next to nothing, and Bi's in Bi₂Se₃ by over half.", "The line was fitted to shifts from −1.47 to +2.45 mm/s, so one outside that range may be further off."], "values": {"sites": {"Au": {"isomer_shift_mm_per_s": null, "quadrupole_splitting_mm_per_s": -1.21, "Vzz_1e21_V_per_m2": -10.9, "asymmetry": 0.5, "Vzz_axis": "at right angles to c (towards a neighbouring Ga)"}}}, "structure": {"cell": {"a": 7.919, "c": 4.321}, "sites": [["Sr", "2c", "1/3", "2/3", 0], ["Au", "3g", 0.3665, 0, 0.5], ["Ga", "3f", 0.1871, 0, 0], ["Ga", "3g", 0.694, 0, 0.5]], "relaxed_in": "r²SCAN", "starting_structure": "a calculated one from the Alexandria database"}, "ground_state": {"method": "r²SCAN", "program": "dft", "energy_above_hull_meV_per_atom": 33, "magnetic_order": "none"}, "notes_on_the_results": {"notes": ["The parameters are for atoms at rest. Velocities are for the γ ray of 77.3 keV. The splitting has the sign of eQVzz, for the ground level's tabulated quadrupole moment Q of +547 mb (Stone, IAEA, INDC(NDS)-0833, 2021).", "At Au the isomer shift comes out as +4.40 mm/s.", "By Löwdin's projections in the DFT code, Au's d orbitals hold 9.56 electrons, and dxy + dx²−y² − (dxz + dyz)/2 − dz² is +0.01, with z along the axis of Vzz. These counts move charge from anions to cations, so they compare only between sites with like neighbours, and to about 0.03 electron. A positive imbalance makes Vzz more positive, but uneven p orbitals, which aren't counted, often outweigh it.", "The isomer shift is against a source in Pt, from the density at the nucleus by a straight line that is fitted to the measured shifts of 12 sites. It misses those by nearly a fifth of their range, so the shift isn't given as a value."]}, "run_times": {"this_property": ["r²SCAN single point with electric field gradients (11 atoms, 960 k-points): 35 s on 4 vCPUs (Intel Xeon).", "r²SCAN single point with electric field gradients on a coarser k-mesh as a check (11 atoms, 588 k-points): 45 s on 4 vCPUs (Intel Xeon).", "r²SCAN single point (11 atoms, 539 k-points): 55 s on 4 vCPUs (AMD EPYC).", "Together these used 9.0 vCPU-minutes."]}}